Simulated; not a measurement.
{"formula": "V4Ir2CN", "space_group": "P-3m1", "property": "relaxed structure and formation energy", "method": {"name": "r²SCAN", "program": "dft", "known_error": "On alloys and other crystals with few anions or none in our tests, it missed measured formation enthalpies by 0.05 eV per atom and volumes by 1.5% on average. Its competing phases and elements may have used any of our builds. Put on one zero, their energies agreed within 0.13 meV per atom in nine of ten, but about one magnetic run in fifty ended in another state."}, "notes": ["A learned potential took the relaxation's first steps, and DFT finished it. No distortion of lower symmetry was looked for, except any that an order of spins or orbitals brings, so the crystal may be unstable against one.", "The values with spin–orbit coupling rest on a further run, with no atom moved. All the others leave it out.", "The hull is built from a list of measured and predicted phases of these elements, in the same method. Most of those were relaxed by a learned potential and then loosely by DFT, which in a few left the potential's cell as it was.", "In our tests the cohesive energies of 22 transition metals missed by 0.4 eV per atom on average, and a compound carries its elements' errors in proportion.", "The states at the Fermi level are averaged over about 0.1 eV.", "A label such as V1 counts that element's sites, in the structure's order.", "The formation energy is relative to bcc V, fcc Ir, graphite and N₂ molecules.", "Our list of phases has no other structure of this formula, so none was compared."], "structure": {"cell": {"a": 2.839, "c": 12.948}, "sites": [["V", "2d", "1/3", "2/3", 0.0877], ["V", "2d", "1/3", "2/3", 0.415], ["Ir", "2d", "1/3", "2/3", 0.7484], ["C", "1a", 0, 0, 0], ["N", "1b", 0, 0, 0.5]], "relaxed_in": "r²SCAN", "before_relaxation": {"source": "a calculated one, made by putting other elements into a structure from the Materials Project or the Crystallography Open Database and relaxing it with the learned potential PET-OMat", "space_group": "P-3m1", "cell": {"a": 2.861, "c": 13}, "sites": [["V", "2d", "1/3", "2/3", 0.0874], ["V", "2d", "1/3", "2/3", 0.4152], ["Ir", "2d", "1/3", "2/3", 0.7484], ["C", "1a", 0, 0, 0], ["N", "1b", 0, 0, 0.5]]}}, "values": {"formation_energy_eV_per_atom": -0.781, "energy_above_hull_meV_per_atom": 25, "cohesive_energy_eV_per_atom": 6.45, "band_gap_eV": 0.0, "states_at_fermi_level_per_eV_per_atom": 0.52, "unenhanced_sommerfeld_coefficient_mJ_per_K2_per_mol_of_atoms": 1.22, "density_g_per_cm3": 11.29, "volume_Å3_per_atom": 11.3, "magnetic_order": "none", "formation_energy_with_spin_orbit_eV_per_atom": -0.782, "band_gap_with_spin_orbit_eV": 0.0, "states_at_fermi_level_with_spin_orbit_per_eV_per_atom": 0.53, "dimensions_of_bonding": 3, "is_polar": false, "nearest_neighbours_Å": {"V–N": 1.97, "V–C": 1.99, "V–Ir": 2.68}, "neighbours": {"V1": "3 C at 1.99 Å, 3 Ir at 2.68 Å and 9 V (3 at 2.80 and 6 at 2.84 Å)", "V2": "3 N at 1.97 Å, 3 Ir at 2.68 Å and 9 V (3 at 2.74 and 6 at 2.84 Å)", "Ir": "6 V at 2.68 Å and 6 Ir at 2.84 Å [anticuboctahedron]", "C": "6 V at 1.99 Å [CV₆ octahedron]", "N": "6 V at 1.97 Å [NV₆ octahedron]"}, "lowest_mixture_of_other_formulas": [{"formula": "VIr", "space_group": "Cmmm", "share_of_atoms": 0.425, "formation_energy_eV_per_atom": -0.605, "structure_is_from": "the Materials Project"}, {"formula": "V6C5", "space_group": "P3_112", "share_of_atoms": 0.275, "formation_energy_eV_per_atom": -0.662, "structure_is_from": "the Materials Project"}, {"formula": "VN", "space_group": "P-6m2", "share_of_atoms": 0.25, "formation_energy_eV_per_atom": -1.355, "structure_is_from": "the Materials Project"}, {"formula": "VIr3", "space_group": "P6_3/mmc", "share_of_atoms": 0.05, "formation_energy_eV_per_atom": -0.554, "structure_is_from": "the Materials Project"}], "energy_above_that_mixture_meV_per_atom": 25}, "notes_on_the_results": {"notes": ["Through its 3 C, V1 shares edges with 3 V, and corners with 9 V (V–C–V 91 to 180°). Through its 3 N, V2 shares edges with 3 V, and corners with 9 V (V–N–V 92 to 180°). That count leaves out Ir.", "The VIr₃ in the mixture lies 19 meV per atom below a measured form, which is in space group Pm-3m (COD 1538096).", "No lower state came from starting with parallel or opposed spins."]}, "run_times": {"relaxation_and_ground_state": ["r²SCAN single point, 10 runs (8 atoms): from 9 s (432 k-points, light settings) to 20 s (432 k-points, spin-polarised, light settings) on 4 vCPUs (AMD EPYC), summing to 2.4 min.", "r²SCAN single point (16 atoms, 216 k-points, spin-polarised, light settings): 15 s on 16 vCPUs (AMD EPYC).", "r²SCAN relaxation (8 atoms, 441 k-points, 6 steps): 11 s on 4 vCPUs (AMD EPYC).", "r²SCAN single point with band energies (8 atoms, 576 k-points, bands at 231 k-points): 19 s on 4 vCPUs (AMD EPYC).", "r²SCAN single point with density of states (8 atoms, 300 k-points, 2,400-point k-mesh for the density of states): 13 s on 4 vCPUs (AMD EPYC).", "r²SCAN+SOC single point with density of states (8 atoms, 300 k-points, 2,400-point k-mesh for the density of states): 21 s on 16 vCPUs (AMD EPYC).", "Together these used 22 vCPU-minutes."]}}